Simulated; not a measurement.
{"step": "Rh(Me-amd)(CO)2* → Rh(Me-amd)(CO)* + CO*", "covered_by": "B*, 37 in the cell, or 23.5 a nm²", "abbreviations": {"Me-amd": "N,N'-dimethylacetamidinate, C4H9N2"}, "face": "Rh(111)", "about": "Part of a network of reactions for the thermal atomic layer deposition of Rh on itself. The slab was cut from the crystal at rev-vdW-DF2's lattice (a = 3.811 Å), and is 6.6 Å thick, with its lowest 50% of atoms held. In rev-vdW-DF2's tests of this slab with Cl, CO and an adatom, a finer k-mesh than the energies' moved an energy of adsorption by up to 0.01 eV (0.6%), a wider cell (where the site was the same) by 0.04 eV (2.1%), and more held layers by 0.06 eV (3.0%), where the percentages are of those energies' mean size. The clean slab has no moment in rev-vdW-DF2, but r²SCAN+rVV10 has a magnetic state that is 3 meV an atom lower, which isn't used.", "method": "Plane-wave PAW DFT in our DFT code. rev-vdW-DF2 made the structures and vibrations, from starts that learned potentials proposed, and r²SCAN+rVV10, optB88-vdW and RPBE are single points on those structures. optB88-vdW is close kin to rev-vdW-DF2, so their agreement shows little. RPBE has no dispersion, so it binds large fragments too weakly, to the slab and to each other. A star marks what is adsorbed. Energies are electronic, with no zero-point energy unless they say so. PET-MAD ran with D3 dispersion. The slab is Rh100, with its lowest 50 atoms held, in a cell of 1.57 nm² by 27.5 Å, with a dipole correction. Its k-mesh is 2×2 shifted for structures and 3×3 for energies, which are extrapolated from a Gaussian smearing of 0.2 eV. Each energy had a search for lower electronic states. rev-vdW-DF2's also tested for a magnet, and the other methods have spin only where it found one. In a bond or a structure the slab's atoms are marked (s) and the layer's (l), and z is from the slab's highest atom under the layer alone. Atoms count as bonded within 1.22 times the sum of their covalent radii plus 0.1 Å, and hollows of different stacking aren't told apart. Wavenumbers are with the slab held still, so by the reduced mass the stretch of a bond to one of its atoms is too low, by up to about half where that atom is much the lighter. The layer is held still too, so the stretch of a heavy atom's bond to one of its light atoms can be several times too low. The layer serves as the surface. Its atoms stay near their places in the lowest arrangement found in which all touch the slab, and none of the slab's moves by over about 1.8 Å. Each energy is taken against that layer alone. Whatever the equation names is added to the whole layer. Whether such a layer would form, or last at a process's temperature, isn't tested here. Each reactant and product is at its lowest found, in a cell of its own with the whole layer.", "the_layer_alone_in_rev-vdW-DF2": {"copies_by_their_bonds": {"B to 3 Rh": 19, "B to 2 Rh": 11, "B to 1 Rh": 7}, "contacts_of_bonding_length_between_copies": {"B–B": 61}}, "search": "The learned potential PET-MAD began 18 scans and 40 guesses with the bonds half made, and refined the lowest. DFT tried 2 of its lowest paths, and a lower one may exist. Moves between sites are taken to be faster than the step.", "known_errors": ["Against 15 barriers of small molecules on Ru, Rh, Ir and NiAl, derived from measurements (three are those of functionals that match molecular beams, one of them RPBE), the mean absolute error was 0.41 eV (46% of the mean size) in rev-vdW-DF2, 0.50 (55%) in r²SCAN+rVV10, 0.35 (39%) in optB88-vdW and 0.16 (18%) in RPBE. On average rev-vdW-DF2 put the 7 from the gas 0.56 eV (77%) too low, the 5 splittings on the surface 0.29 eV (31%) too low and the 3 recombinations 0.28 eV (22%) too high. In rev-vdW-DF2, 29 differences between them of over 0.2 eV (0.87 on average) were 58% off, and 86% had the right sign. So rev-vdW-DF2 missed our pass mark (0.2 eV and 25%, with differences under 50% off and 85% right in sign). RPBE met it. Trends between faces are barely tested. No measured case had a halogen, a precursor or a large ligand, or was on Mo or a silicide.", "In all 26 whole reactions that were checked against tabulated enthalpies (of metal halides, carbonyls and RuO₄), all four methods put the way from the gaseous precursor to the film too far uphill, by a mean 1.6 to 1.9 eV a molecule (47% to 57% of the mean size). Their spread doesn't show this error, and how it's shared among the steps is unknown.", "That check is of clean faces. Among spectators only two values were checked, water's binding among O on Ru and CO's barrier to burning among O on Rh (with 0.44 of a layer, against the measured 0.5), and the mean absolute error was 0.18 eV (20% of the mean size) in rev-vdW-DF2, 0.33 (37%) in r²SCAN+rVV10, 0.18 (21%) in optB88-vdW and 0.27 (30%) in RPBE. These are too few for a pass.", "A lower arrangement may exist. A fragment that is no step's reactant has seldom had such a start.", "Of 161 random states and tops on covered faces, a search twice as long from another seed found one lower by over 0.1 eV for 29 (18%), by 1.12 eV at most, and only a higher one for 25. It found one for 1 of the 2 that had none.", "In 14 random cases with no spin in the narrower cells, VASP's r²SCAN+rVV10 gave the saddles' heights over their two ends within 0.008 eV of this program's on average (1.0% of their mean size), and 0.04 eV at worst."], "outcome": "The top is a saddle that was converged on DFT's forces, with a negative curvature along its mode. DFT relaxations from its two sides gave the structures before and after it. Those could stop at 0.05 eV/Å, so either may be a shelf and no true minimum.", "top_above_the_reactants_eV": {"covered": {"rev-vdW-DF2": 1.34, "r²SCAN+rVV10": 1.33, "optB88-vdW": 1.4, "RPBE": 0.98, "range": "0.42 eV, 33% of their mean size (0.07 eV without RPBE)"}}, "top_above_the_free_molecule_eV": {"covered": {"rev-vdW-DF2": -1.53, "r²SCAN+rVV10": -1.73, "optB88-vdW": -1.3, "RPBE": 1.06, "range": "2.79 eV, 199% of their mean size (0.43 eV without RPBE)", "signs": "differ, but only by RPBE's"}, "clean": {"rev-vdW-DF2": -3.36, "r²SCAN+rVV10": -3.95, "optB88-vdW": -3.3, "RPBE": -0.58}}, "rise_of_the_top_from_the_clean_face_eV": {"rev-vdW-DF2": 1.84, "r²SCAN+rVV10": 2.23, "optB88-vdW": 1.99, "RPBE": 1.64, "range": "0.59 eV, 31% of their mean size (0.39 eV without RPBE)", "signs": "agree"}, "rates": {"about": "By transition-state theory, at kT/h over the highest in free energy of the top and the two sides, with no tunnelling, diffusion or count of equivalent paths. Where two fragments meet, a constant is per site, and is to be multiplied by both coverages. The adsorbate's atoms vibrate harmonically on a rigid slab, with imaginary modes and those under 50 cm⁻¹ raised to that, which understates the entropy of what is loosely bound. They leave out the layer's own vibrations and the entropy of its arrangements. The products apart have no energy here, so no rise to them is counted.", "°C": [200, 300, 400], "forward": {"rev-vdW-DF2_zero_point_change_to_the_top_eV": -0.1, "rev-vdW-DF2_prefactor_over_the_top_at_300_°C_per_s": "3.7e+15", "log10_rate_constant_per_s": {"rev-vdW-DF2": [2.1, 4.6, 6.4], "r²SCAN+rVV10": [2.2, 4.7, 6.5], "optB88-vdW": [1.5, 4.1, 6.0], "RPBE": [6.0, 7.8, 9.1], "range": [4.5, 3.7, 3.1], "range_without_RPBE": [0.7, 0.6, 0.5]}}, "from_the_gas": {"about": "Of an ideal gas that is trapped at every collision, and then either leaves or takes this step, on 15 sites a nm².", "collisions_per_site_and_s_at_10_Pa": [5200.0, 4700.0, 4300.0], "log10_chance_per_collision": {"rev-vdW-DF2": [0.0, 0.0, 0.0], "r²SCAN+rVV10": [0.0, 0.0, 0.0], "optB88-vdW": [0.0, 0.0, 0.0], "RPBE": [-19.4, -17.3, -15.8], "range": [19.4, 17.3, 15.8], "range_without_RPBE": [0.0, 0.0, 0.0]}}}, "in_rev-vdW-DF2": {"apart": {"Rh(Me-amd)(CO)2*": "Rh to 2 B; N to 1 B; C to 1 B; C to 2 B; O to 1 B"}, "along_the_path": {"before": {"eV_against_the_top_on_the_structures_mesh": -1.27, "parting_Rh1–C19_Å": 1.88, "bonded": "Rh to 2 B; N to 1 B; C to 2 B and 1 Rh; O to 1 B"}, "top": {"eV_against_the_top_on_the_structures_mesh": 0.0, "parting_Rh1–C19_Å": 3.06, "bonded": "Rh to 3 B and 3 Rh; N to 1 B; C to 2 B and 1 Rh; O to 1 B"}, "after": {"eV_against_the_top_on_the_structures_mesh": -0.02, "parting_Rh1–C19_Å": 3.63, "bonded": "Rh to 3 B and 3 Rh; N to 1 B; C to 2 B and 1 Rh; O to 1 B"}}, "at_the_top": {"bonds_to_the_slab_Å": {"Rh1–B(l)": [2.07, 2.07, 2.62], "Rh1–Rh(s)": [2.94, 3.06, 3.07], "N12–B(l)": [1.51], "C17–B(l)": [1.61, 1.7], "C17–Rh(s)": [2.07], "O18–B(l)": [1.42]}, "own_bonds_Å": {"Rh1–N6": 2.16, "C2–N6": 1.45, "N6–C7": 1.28, "C7–C8": 1.49, "Rh1–N12": 2.33, "C7–N12": 1.45, "N12–C13": 1.48, "Rh1–C17": 1.99, "C17–O18": 1.36, "C19–O20": 1.14}, "bader_charge_e": -1.93, "bader_charges_e": {"Rh1": 0.36, "C2": 0.34, "N6": -1.13, "C7": 0.98, "C8": 0.01, "N12": -1.33, "C13": 0.29, "C17": -0.48, "O18": -1.27, "C19": 1.08, "O20": -1.14}, "work_function_eV": {"the_layer_alone": 5.3, "with_it": 4.23}, "wavenumbers_cm-1": "52i 18 50 67 71 86 101 128 130 149 158 168 171 180 204 241 261 292 310 320 343 413 415 503 554 566 637 654 725 805 941 990 1030 1071 1085 1099 1114 1119 1139 1231 1352 1379 1387 1407 1414 1420 1432 1436 1445 1670 2072 2930 2932 2940 2991 2996 3013 3038 3057 3058", "structure_Å": "Rh1 0.00 0.00 2.36; C2 -1.78 1.59 4.75; H3 -2.30 0.63 4.89; H4 -1.49 2.00 5.73; H5 -2.47 2.29 4.25; N6 -0.61 1.37 3.92; C7 0.34 2.23 3.85; C8 0.49 3.52 4.58; H9 1.09 4.22 3.99; H10 0.99 3.37 5.55; H11 -0.49 3.97 4.77; N12 1.39 1.78 2.96; C13 2.65 1.65 3.72; H14 3.42 1.21 3.09; H15 2.48 0.98 4.58; H16 3.00 2.63 4.07; C17 -1.85 -0.44 1.76; O18 -2.74 0.38 2.38; C19 1.26 -1.37 4.79; O20 0.85 -2.35 5.19; Rh(s) -1.44 -0.63 -0.26; Rh(s) 1.29 -0.71 -0.17; Rh(s) -0.03 1.59 -0.26; B(l) 1.27 2.12 1.49; B(l) 0.76 -1.75 1.57; B(l) -1.02 -1.78 2.10; B(l) -2.67 -1.91 1.49; B(l) -3.67 0.84 1.41"}}, "doubts": ["Some of these results are doubtful; see the notes after them."], "notes_on_the_results": {"doubts": ["Rh(Me-amd)(CO)2* moves an atom of the slab or the layer by 1.55 Å, so it doesn't simply lie on the face as that was cut.", "In rev-vdW-DF2 1 of 5 starts of Rh(Me-amd)(CO)2* didn't stay as they were. The lowest of those became Rh(Me-amd)* + COCO*, 1.16 eV below the given state, which may be short-lived.", "Rh(Me-amd)(CO)2* on the clean face has a ligand that touches its Rh only by another atom than the usual C, which is 2.60 Å away.", "The top moves an atom of the slab or the layer by 1.27 Å, so it doesn't simply lie on the face as that was cut."]}, "run_times": ["a search for a fragment's layers with the learned potential PET-MAD (137 atoms): 9,647 s on 16 vCPUs (Intel Xeon).", "anneals by molecular dynamics, and relaxations with a learned potential, and not DFT (137 atoms): 132 s on one shared H100.", "relaxations with a learned potential, and not DFT (137 atoms): 2 s on one shared H100.", "rev-vdW-DF2 relaxation of a slab in our DFT code, 5 runs (137 atoms): 223 to 576 s each on 16 vCPUs (AMD EPYC, Intel Xeon).", "rev-vdW-DF2 single point on a slab in our DFT code, with a search for lower electronic states, 2 runs (137 atoms): 65 to 3,332 s each on 16 vCPUs (AMD EPYC, Intel Xeon).", "a search for a fragment's poses with the learned potential PET-MAD (157 atoms): 2,980 s on 16 vCPUs (Intel Xeon).", "a search for a step's saddles with the learned potential PET-MAD (157 atoms): 3,232 s on 16 vCPUs (AMD EPYC).", "rev-vdW-DF2 search for a saddle and its ends in our DFT code, with the learned potential PET-MAD choosing the steps (157 atoms): 5,664 s on 16 vCPUs (Intel Xeon).", "a run of our DFT code that needed more memory, 2 runs (137 to 157 atoms): 387 to 1,018 s each on 16 vCPUs (AMD EPYC).", "rev-vdW-DF2 single point on a slab in our DFT code, with a search for lower electronic states, 2 runs (137 to 157 atoms): 461 to 489 s each on 32 vCPUs (AMD EPYC).", "r²SCAN+rVV10 single point on a slab in our DFT code, with a search for lower electronic states, 2 runs (137 to 157 atoms): 486 to 564 s each on 16 vCPUs (AMD EPYC, Intel Xeon).", "optB88-vdW single point on a slab in our DFT code, with a search for lower electronic states, 2 runs (137 to 157 atoms): 178 to 504 s each on 16 vCPUs (AMD EPYC, Intel Xeon).", "RPBE single point on a slab in our DFT code, with a search for lower electronic states, 2 runs (137 to 157 atoms): 116 to 192 s each on 16 vCPUs (AMD EPYC).", "rev-vdW-DF2 force constants of an adsorbate by finite differences in our DFT code, 4 runs (157 atoms): 1,284 to 4,757 s each on 16 vCPUs (AMD EPYC, Intel Xeon)."]}